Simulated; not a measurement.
{"fragment": "COH", "formula": "CHO", "face": "CoSi₂(110)", "about": "Part of a network of reactions for the thermal atomic layer deposition of CoSi2 on itself. The slab was cut from the crystal at rev-vdW-DF2's lattice (a = 5.349 Å), and is 7.6 Å thick, with its lowest 60% of atoms held and Co and Si outermost. In rev-vdW-DF2 its surface energy is 16% above that of the lowest face that was tried, (111), at chemical potentials midway between those of the film's equilibria with its two neighbouring solids. In rev-vdW-DF2's tests of this slab with Cl, CO and an adatom, a finer k-mesh than the energies' moved an energy of adsorption by up to 0.03 eV (1.8%), a wider cell (where the site was the same) by 0.02 eV (1.3%), and more held layers by 0.03 eV (1.8%), where the percentages are of those energies' mean size.", "method": "Plane-wave PAW DFT. rev-vdW-DF2 made the structures and vibrations, from starts that learned potentials proposed, and r²SCAN+rVV10, optB88-vdW and RPBE are single points on those structures. optB88-vdW is close kin to rev-vdW-DF2, so their agreement shows little, and RPBE has no dispersion, so it binds large fragments too weakly. A star marks what is adsorbed. Each fragment is alone in its cell on a clean face, where a film that grows is crowded and rough. Energies are electronic, with no zero-point energy unless they say so. The slab is Co30Si60, with its lowest 54 atoms held, in a cell of 1.21 nm² by 22.5 Å, with a dipole correction. Its k-mesh is 2×2 shifted for structures and 3×3 shifted for energies, which are extrapolated from a Gaussian smearing of 0.2 eV. Each energy had a search for lower electronic states. rev-vdW-DF2's also tested for a magnet, and the other methods have spin only where it found one. Free molecules and solids were relaxed in rev-vdW-DF2 too, in cells and meshes of their own, and each method has one cutoff for them and the slab. Atoms count as bonded within 1.22 times the sum of their covalent radii plus 0.1 Å, and hollows of different stacking aren't told apart. Wavenumbers are with the slab held still, so by the reduced mass the stretch of a bond to one of its atoms is too low, by up to about half where that atom is much the lighter.", "search": "The learned potential PET-MAD relaxed 40 starts, which were made by docking it at random sites. It then tried 16 changes to the lowest. Another learned potential relaxed 96 more starts. DFT relaxed 5 of the proposed structures.", "known_errors": ["Against 9 binding energies of H, O and small molecules on Ru, Rh and Ir, derived from measurements, the mean absolute error was 0.33 eV (29% of the mean size) in rev-vdW-DF2, 0.49 (43%) in r²SCAN+rVV10, 0.33 (29%) in optB88-vdW and 0.29 (25%) in RPBE. In rev-vdW-DF2, all of them were too strong. RPBE's error is mostly that of NH₃ and two alkanes, which it binds too weakly or not at all. In rev-vdW-DF2, 7 differences between them of over 0.2 eV (0.61 on average) were 25% off, and 100% had the right sign. So rev-vdW-DF2 missed our pass mark (0.2 eV and 25%, with differences under 50% off and 85% right in sign). Trends between faces are barely tested. No measured case had a halogen, a precursor or a large ligand, or was on Mo or a compound.", "A random 75 early fragments were searched again, about three times as hard and from another seed. In rev-vdW-DF2 that found a state over 0.1 eV lower (3% of a mean formation energy) in 6 of them, by at most 0.8 eV. The larger ones among them had had about 50 to 65 starts on PET-MAD, where later ones have 112."], "first_starts_that_became_something_else_on_PET-MAD": {"OH* + C*": 1}, "formation_energy_eV": {"reaction": "CH4(g) + H2O(g) → COH* + 2.5 H2(g)", "rev-vdW-DF2": 2.05, "r²SCAN+rVV10": 2.09, "optB88-vdW": 2.05, "RPBE": 2.54, "range": "0.49 eV, 22% of their mean size (0.04 eV without RPBE)", "signs": "agree"}, "in_rev-vdW-DF2": {"bonded": "C to 2 Co and 2 Si", "bonds_to_the_slab_Å": {"C1–Si(s)": [1.9, 1.9], "C1–Co(s)": [2.05, 2.06]}, "own_bonds_Å": {"C1–O2": 1.39, "O2–H3": 0.98}, "bader_charge_e": -1.45, "bader_charges_e": {"C1": -0.97, "O2": -1.04, "H3": 0.56}, "work_function_eV": {"clean": 5.09, "with_it": 4.93}, "d_band_centre_of_the_bonded_atoms_when_clean_eV": -1.17, "largest_move_of_a_slab_atom_Å": 0.28, "wavenumbers_cm-1": "97 161 195 359 409 590 1025 1206 3590", "poses_and_their_eV_above_it_on_the_structures_mesh": [["C to 2 Co and 2 Si", 0.0], ["C to 1 Co and 1 Si", 0.09], ["C to 1 Co and 1 Si", 0.14], ["C to 2 Si", 0.15]], "structure_Å": "C1 0.00 0.00 1.03; O2 -0.03 0.06 2.42; H3 0.39 -0.75 2.79; Co(s) -0.60 1.70 0.04; Co(s) 0.60 -1.68 0.03; Si(s) 1.52 0.56 0.03; Si(s) -1.53 -0.53 0.03"}, "run_times": ["a search for a fragment's poses with the learned potential PET-MAD (93 atoms): 402 s on 16 vCPUs (Intel Xeon).", "relaxations with a learned potential, and not DFT (93 atoms): 14 s on one shared H100.", "rev-vdW-DF2 relaxation of a slab, 6 runs (90 to 93 atoms): 25 to 540 s each on 16 vCPUs (AMD EPYC, Intel Xeon).", "rev-vdW-DF2 single point on a slab, with a search for lower electronic states, 4 runs (90 to 93 atoms): 28 to 997 s each on 16 vCPUs (AMD EPYC, Intel Xeon).", "r²SCAN+rVV10 single point on a slab, with a search for lower electronic states, 2 runs (90 to 93 atoms): 169 to 234 s each on 16 vCPUs (AMD EPYC, Intel Xeon).", "optB88-vdW single point on a slab, with a search for lower electronic states, 2 runs (90 to 93 atoms): 46 to 113 s each on 16 vCPUs (Intel Xeon).", "RPBE single point on a slab, with a search for lower electronic states, 2 runs (90 to 93 atoms): 50 to 84 s each on 16 vCPUs (Intel Xeon).", "rev-vdW-DF2 force constants of an adsorbate by finite differences in the DFT code (93 atoms): 562 s on 16 vCPUs (Intel Xeon)."]}